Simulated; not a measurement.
{"formula": "Mg2Ge", "space_group": "Fm-3m", "property": "the gap in a hybrid whose exact exchange follows the crystal's screening at every distance", "method": {"name": "a range-separated dielectric-dependent hybrid, starting from the crystal as relaxed in r²SCAN", "program": "dft", "run_in": "DD-RSH-CAM with spin–orbit coupling", "in_general": "DD-RSH-CAM (Chen et al., 2018, Phys. Rev. Materials 2, 073803) has full exact exchange at short range, and at long range a share 1/ε∞, by r²SCAN. Elements beyond Ni bring spin–orbit coupling, except beside some lanthanides. Zero-point motion is omitted. On 37 semiconductors without O or Cu, at measured cells, its mean error was 0.16 eV, and plain HSE06's 0.22. Many oxides' gaps are 0.5 to 1 eV too wide. The DFT code gives the permittivity, the screening and the levels. Our own scripts fit the range, and find the band edges, taking levels between the k-mesh's points from a like hybrid of shorter range."}, "notes": ["The DFT code calculated the crystal as relaxed in r²SCAN, with no atom moved, and made its orbitals self-consistent in the dielectric-dependent hybrid DD-RSH-CAM. Here its share of exact exchange falls from 100% at short range to 7.7% at long range, and the rest is PBE's. The share is half way down when two electrons are 0.43 Å apart.", "The share at long range is the inverse of the electronic permittivity, which by perturbation theory in r²SCAN is 13.0."], "structure": {"cell": {"a": 6.367}, "sites": [["Mg", "8c", 0.25, 0.25, 0.25], ["Ge", "4a", 0, 0, 0]], "relaxed_in": "r²SCAN", "starting_structure": "a measured one from the Crystallography Open Database"}, "values": {"band_gap_by_DD-RSH-CAM_in_eV": 0.42, "excess_of_the_least_direct_gap_over_the_band_gap_by_DD-RSH-CAM_in_eV": 1.28, "electronic_permittivity_by_r²SCAN": 13.03, "inverse_range_of_the_screening_in_Å⁻¹": 1.12}, "notes_on_the_results": {"notes": ["The inverse range, μ = 1.12 Å⁻¹, is fitted to the screening, as calculated at 282 wavevectors in the random-phase approximation on r²SCAN's bands.", "Band gap in DD-RSH-CAM, with spin–orbit coupling: 0.42 eV, indirect, from Γ to X. The least direct gap is 1.71 eV, at Γ. Without the coupling the band gap is 0.49 eV."]}, "run_times": {"this_calculation": ["r²SCAN DFPT permittivity and Born charges with their ground state (3 atoms, 6×6×6 k-mesh, 8×8×8 non-uniform k-mesh for the field's response in a reduced basis): 30 s on 4 vCPUs (Intel Xeon).", "RPA@r²SCAN dielectric matrix at one q-point with its ground state (3 atoms, 2×2×2 k-mesh, 579 empty bands, 150 eV screening cutoff): 4 s on 4 vCPUs (Intel Xeon).", "DD-RSH-CAM single point (3 atoms, 6×6×6 k-mesh): 5 s on 16 vCPUs (Intel Xeon).", "DD-RSH-CAM's screened stand-in single point with band energies (3 atoms, 6×6×6 k-mesh, bands at 1 k-point): 6 s on 16 vCPUs (Intel Xeon).", "r²SCAN+SOC single point with band energies (3 atoms, 6×6×6 k-mesh, with a search for the band edges over many further k-points): 10 s on 4 vCPUs (Intel Xeon).", "DD-RSH-CAM+SOC single point (3 atoms, 6×6×6 k-mesh): 25 s on 16 vCPUs (Intel Xeon).", "Together these used 13 vCPU-minutes."]}}